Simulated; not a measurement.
{"formula": "Nb6NiC4", "space_group": "Cmcm", "property": "relaxed structure and formation energy", "method": {"name": "r²SCAN", "program": "dft", "known_error": "On alloys and other crystals with few anions or none in our tests, it missed measured formation enthalpies by 0.05 eV per atom and volumes by 1.5% on average. Its competing phases and elements may have used any of our builds. Put on one zero, their energies agreed within 0.13 meV per atom in nine of ten, but about one magnetic run in fifty ended in another state."}, "notes": ["A learned potential took the relaxation's first steps, and DFT finished it. No distortion of lower symmetry was looked for, except any that an order of spins or orbitals brings, so the crystal may be unstable against one.", "The hull is built from a list of measured and predicted phases of these elements, in the same method. Most of those were relaxed by a learned potential and then loosely by DFT, which in a few left the potential's cell as it was.", "In our tests the cohesive energies of 22 transition metals missed by 0.4 eV per atom on average, and a compound carries its elements' errors in proportion.", "The states at the Fermi level are averaged over about 0.1 eV.", "A label such as Nb1 counts that element's sites, in the structure's order.", "The formation energy is relative to bcc Nb, ferromagnetic fcc Ni and graphite.", "Our list of phases has no other structure of this formula, so none was compared."], "values": {"formation_energy_eV_per_atom": -0.602, "energy_above_hull_meV_per_atom": 16, "cohesive_energy_eV_per_atom": 7.3, "band_gap_eV": 0.0, "states_at_fermi_level_per_eV_per_atom": 0.47, "unenhanced_sommerfeld_coefficient_mJ_per_K2_per_mol_of_atoms": 1.11, "density_g_per_cm3": 7.92, "volume_Å3_per_atom": 12.66, "magnetic_order": "none", "dimensions_of_bonding": 3, "is_polar": false, "nearest_neighbours_Å": {"Nb–C": 2.13, "Nb–Ni": 2.47}, "neighbours": {"Nb1": "6 C (2 at 2.26 and 4 at 2.27 Å) and 12 Nb at 3.03 to 3.23 Å [NbC₆ octahedron]", "Nb2": "2 C at 2.18 Å (142° apart), 2 Ni at 2.47 Å and 10 Nb (4 at 3.07, 2 at 3.19 and 4 at 3.31 Å)", "Nb3": "5 C (1 at 2.16, 2 at 2.26 and 2 at 2.27 Å), 1 Ni at 3.05 Å and 12 Nb at 3.05 to 3.31 Å", "Nb4": "3 C (1 at 2.13 and 2 at 2.17 Å), 2 Ni at 2.60 Å and 10 Nb at 3.03 to 3.22 Å", "Ni": "8 Nb (2 at 2.47, 4 at 2.60 and 2 at 3.05 Å)", "C1 and C2": "6 Nb at 2.13 to 2.27 Å"}, "shortest_distances_of_other_pairs_Å": {"Ni–Ni": 3.19}, "lowest_mixture_of_other_formulas": [{"formula": "Nb6C5", "space_group": "P3_112", "share_of_atoms": 0.583, "formation_energy_eV_per_atom": -0.702, "structure_is_by_analogy": true}, {"formula": "Nb2C", "space_group": "Pnma", "share_of_atoms": 0.295, "formation_energy_eV_per_atom": -0.591, "structure_is_from": "the Materials Project"}, {"formula": "NbNi3", "space_group": "Pmmn", "share_of_atoms": 0.121, "formation_energy_eV_per_atom": -0.281, "structure_is_from": "the Materials Project"}], "energy_above_that_mixture_meV_per_atom": 16}, "structure": {"cell": {"a": 3.193, "b": 10.614, "c": 16.441}, "sites": [["Nb", "4a", 0, 0, 0], ["Nb", "4c", 0, 0.1566, 0.25], ["Nb", "8f", 0, 0.2781, 0.5791], ["Nb", "8f", 0, 0.4588, 0.1542], ["Ni", "4c", 0, 0.8342, 0.25], ["C", "8f", 0, 0.0893, 0.1247], ["C", "8f", 0, 0.3621, 0.0407]], "relaxed_in": "r²SCAN", "before_relaxation": {"source": "a calculated one from the Alexandria database", "space_group": "Cmcm", "cell": {"a": 3.205, "b": 10.679, "c": 16.57}, "sites": [["Nb", "4a", 0, 0, 0], ["Nb", "4c", 0, 0.1543, 0.25], ["Nb", "8f", 0, 0.2782, 0.5788], ["Nb", "8f", 0, 0.4591, 0.1539], ["Ni", "4c", 0, 0.834, 0.25], ["C", "8f", 0, 0.0896, 0.1246], ["C", "8f", 0, 0.3623, 0.0406]]}}, "notes_on_the_results": {"notes": ["Through its 2 to 6 C, each Nb shares edges with 0 to 12 Nb, and corners with 6 to 10 Nb (Nb–C–Nb 90 to 179°). That count leaves out Ni.", "No lower state came from starting with parallel or opposed spins. The first, coarse run had moments, which died in the relaxation."]}, "run_times": {"relaxation_and_ground_state": ["The learned potential PET-OMat, first guess at the structure, which DFT may not use (22 atoms): 10 s on 4 vCPUs (AMD EPYC).", "r²SCAN single point (22 atoms, 40 k-points, spin-polarised): 31 s on 4 vCPUs (Intel Xeon).", "r²SCAN single point, 9 runs: from 6 s (22 atoms, 160 k-points, light settings) to 75 s (44 atoms, 80 k-points, spin-polarised, light settings) on 16 vCPUs, summing to 4.3 min.", "r²SCAN relaxation, 2 runs (22 atoms, 160 k-points, spin-polarised, 6 steps): 25 to 68 s each on 16 vCPUs.", "r²SCAN single point with band energies (22 atoms, 160 k-points, bands at 170 k-points): 14 s on 16 vCPUs (AMD EPYC).", "Together these used 1.7 vCPU-hours."]}}